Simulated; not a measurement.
{"formula": "Li3FeN2", "space_group": "Ibam", "property": "magnetocrystalline anisotropy and orbital moments", "method": {"name": "r²SCAN with spin–orbit coupling, in the projected form, by second variation", "program": "dft", "known_error": "On insulators with first-row d³ or high-spin d⁵ ions in our tests, it missed the measured anisotropy by up to 0.35 meV per magnetic atom. On eight of those in the DFT code, second variation missed by up to 0.13 meV, which was half of that crystal's measured value, and gave the wrong sign for one with a tiny anisotropy. r²SCAN has no unique form for spins that can tilt. On 60 random magnets with small cells, in the DFT code but with older PAW data and coarser k-meshes, the spin–orbit part in its multicollinear form, which we trust less, differed from the projected form's by a median of 21%, and had the other sign for 6. In the projected form, second variation came within 10% of self-consistent runs for 56 of the 58 of those that had both."}, "notes": ["The anisotropy is for 0 K, and includes the dipolar energy. We haven't tested the orbital moments against measurements.", "The remaining notes are on the crystal's structure and ground state.", "r²SCAN can choose the wrong magnetic order, or give one to a crystal that really has none."], "caution": "The crystal's structure or ground state is in some doubt; see the notes after the results.", "values": {"anisotropy_constant_MJ_per_m3": 0.0081, "anisotropy_energy_meV_per_magnetic_atom": 0.0028, "easy_axis": "[4 −3 0]", "hard_axis": "c", "direction_is_clear_of_the_known_error": false, "orbital_moments_μB": {"spins along [4 −3 0]": {"Fe": 0.018}, "spins along [1 0.34 0]": {"Fe": 0.018}}}, "structure": {"cell": {"a": 4.828, "b": 9.579, "c": 4.758}, "sites": [["Li", "4a", 0, 0, 0.25], ["Li", "8g", 0, 0.2409, 0.25], ["Fe", "4b", 0.5, 0, 0.25], ["N", "8j", 0.2253, 0.3851, 0]], "relaxed_in": "r²SCAN", "starting_structure": "a calculated one from the Materials Project"}, "ground_state": {"method": "r²SCAN", "program": "dft", "energy_above_hull_meV_per_atom": 0, "magnetic_order": "antiferromagnetic"}, "notes_on_the_results": {"notes": ["In the calculated order, spins are opposed in all of the Fe–Fe pairs at 2.38 Å. The real crystal's pattern can be another.", "Spin–orbit coupling is added to the collinear state by second variation. In r²SCAN the spin moments within atomic spheres are Fe ±2.97 μB. Without spin–orbit coupling, and on a rough k-mesh, the gap is about 1.8 eV.", "The easiest direction comes out as [4 −3 0]. Spins along [1 0.34 0] cost 0.0028 meV per magnetic atom more, and along c, the hardest, 0.0433. The barrier between the first two is K = 0.0081 MJ/m³. K is less than semilocal functionals usually miss by in an insulator, so which direction is easier isn't settled.", "In meV per magnetic atom, the energy along [1 0.34 0] less that along [4 −3 0] is made of +0.0016 from spin–orbit coupling in second variation and +0.0012 from the dipolar fields between the atoms (without a sample's shape). Half the change in each element's spin–orbit energy is Li +0.0000, Fe +0.0016, N +0.0000. That splits what two elements cause together equally between them, and would add up to the first part if second order were exact.", "Orbital moments are means over a site's atoms, projected on orthogonalised (Löwdin) atomic orbitals, in second variation, and positive where parallel to the atom's spin.", "The dipolar part is summed over the spin density of the run without spin–orbit coupling. It leaves out each atom's field on itself, taking an atom to be all the points that lie nearest to it.", "In its projected form, r²SCAN sees the spin density only along the direction that is being tested, so a tilt of the spins away from that direction has no exchange field.", "The finest k-mesh has 480 points, with a smearing of 0.05 eV. The directions are compared by their free energies at that smearing. The PAW data and the cutoff, of 561 eV, are the defaults of the DFT code.", "The remaining notes are on the crystal's structure and ground state.", "The crystal's relaxation began in space group C2/m with 12 atoms in the primitive cell, and ended within 0.03 Å of the higher symmetry of space group Ibam.", "Without a U, the gap in r²SCAN of a compound with moments on an open d shell can be several times too narrow."]}, "run_times": {"this_property": ["r²SCAN single point (24 atoms, 60 k-points, spin-polarised): 11 s on 4 vCPUs (Intel Xeon).", "NumPy and SciPy, dipolar sum over the spin density: 11 s on 4 vCPUs (Intel Xeon).", "r²SCAN single point with force-theorem magnetic anisotropy, continued from the converged state, 2 runs (24 atoms, 60 k-points, spin-polarised): 65 s and 3.5 min (480-point k-mesh for the non-self-consistent bands) on 4 vCPUs (Intel Xeon).", "Together these used 20 vCPU-minutes."]}}